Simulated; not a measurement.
{"formula": "PdAuSe2", "space_group": "R-3m", "property": "relaxed structure and formation energy", "method": {"name": "r²SCAN", "program": "our DFT code", "known_error": "On compounds other than oxides and halides in our tests, it missed measured formation enthalpies by 0.06 eV per atom and volumes by 1.6% on average. Its competing phases and elements may have used any of our builds. Put on one zero, their energies agreed within 0.13 meV per atom in nine of ten, but about one magnetic run in fifty ended in another state."}, "notes": ["A learned potential took the relaxation's first steps, and DFT finished it. No distortion of lower symmetry was looked for, except any that an order of spins or orbitals brings, so the crystal may be unstable against one.", "The values with spin–orbit coupling rest on a further run, with no atom moved. All the others leave it out. In our tests on six compounds, our DFT code and VASP differed by 0.01 eV per atom on average in the coupling's effect on the formation energy.", "The hull is built from a list of measured and predicted phases of these elements, in the same method. Most of those were relaxed by a learned potential and then loosely by DFT, which in a few left the potential's cell as it was.", "In our tests the cohesive energies of 22 transition metals missed by 0.4 eV per atom on average, and a compound carries its elements' errors in proportion.", "The states at the Fermi level are averaged over about 0.1 eV.", "The formation energy is relative to fcc Pd (ferromagnetic in r²SCAN, unlike the real metal; the moments lower that metal by about 10 meV per Pd atom), fcc Au and trigonal Se.", "Our list of phases has no other structure of this formula, so none was compared."], "structure": {"cell": {"a": 3.801, "c": 22.231}, "sites": [["Pd", "3a", 0, 0, 0], ["Au", "3b", 0, 0, 0.5], ["Se", "6c", 0, 0, 0.3916]], "relaxed_in": "r²SCAN", "before_relaxation": {"source": "a calculated one from the Alexandria database", "space_group": "R-3m", "cell": {"a": 3.87, "c": 22.274}, "sites": [["Pd", "3a", 0, 0, 0], ["Au", "3b", 0, 0, 0.5], ["Se", "6c", 0, 0, 0.3903]]}}, "values": {"formation_energy_eV_per_atom": -0.175, "energy_above_hull_meV_per_atom": 86, "cohesive_energy_eV_per_atom": 3.32, "band_gap_eV": 0.0, "states_at_fermi_level_per_eV_per_atom": 0.52, "unenhanced_sommerfeld_coefficient_mJ_per_K2_per_mol_of_atoms": 1.22, "density_g_per_cm3": 8.26, "volume_Å3_per_atom": 23.18, "magnetic_order": "none", "formation_energy_with_spin_orbit_eV_per_atom": -0.163, "band_gap_with_spin_orbit_eV": 0.0, "states_at_fermi_level_with_spin_orbit_per_eV_per_atom": 0.53, "dimensions_of_bonding": 3, "is_polar": false, "nearest_neighbours_Å": {"Au–Se": 2.41, "Pd–Se": 2.55}, "neighbours": {"Pd": "6 Se at 2.55 Å [PdSe₆ octahedron, angles 84 to 96°]", "Au": "2 Se at 2.41 Å (180° apart)", "Se": "1 Au at 2.41 Å and 3 Pd at 2.55 Å"}, "shortest_distances_of_other_pairs_Å": {"Pd–Pd": 3.8, "Au–Au": 3.8}, "lowest_mixture_of_other_formulas": [{"formula": "AuSe", "space_group": "C2/m", "share_of_atoms": 0.5, "formation_energy_eV_per_atom": -0.132, "structure_is_from": "the Materials Project"}, {"formula": "PdSe", "space_group": "P4_2/m", "share_of_atoms": 0.5, "formation_energy_eV_per_atom": -0.389, "structure_is_from": "the Materials Project"}], "energy_above_that_mixture_meV_per_atom": 86}, "notes_on_the_results": {"notes": ["Through its 6 Se, Pd shares edges with 6 Pd. That count leaves out Au.", "No lower state came from starting with parallel or opposed spins. The first, coarse run had moments, which died in the relaxation."]}, "run_times": {"relaxation_and_ground_state": ["The learned potential PET-MAD, first guess at the structure, which DFT may not use (4 atoms): 11 s on 4 vCPUs (AMD EPYC).", "Our DFT code, r²SCAN single point, 9 runs: from 6 s (4 atoms, 100 k-points, spin-polarised) to 31 s (8 atoms, 196 k-points, spin-polarised, light settings) on 4 vCPUs, summing to 2.0 min.", "Our DFT code, r²SCAN relaxation, 2 runs (4 atoms, 400 k-points, spin-polarised, 4 steps): 15 to 23 s each on 4 vCPUs.", "Our DFT code, r²SCAN relaxation (4 atoms, 2,700 k-points, 4 steps): 12 s on 16 vCPUs (AMD EPYC).", "Our DFT code, r²SCAN single point with band energies (4 atoms, 500 k-points, bands at 276 k-points): 11 s on 4 vCPUs (AMD EPYC).", "Our DFT code, r²SCAN single point with density of states (4 atoms, 1,728 k-points): 19 s on 4 vCPUs (Intel Xeon).", "Our DFT code, r²SCAN+SOC single point with density of states (4 atoms, 1,728 k-points): 20 s on 16 vCPUs (AMD EPYC).", "Together these used 22 vCPU-minutes."]}}